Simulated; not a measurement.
{"formula": "Fe(C4H4N8)(SCN)2·2H2O", "space_group": "P-1", "property": "dielectric response", "method": {"name": "r²SCAN perturbation theory for the field, and r²SCAN+rVV10 finite displacements for the vibrations, at 0 K", "program": "dft", "known_error": "In our tests against measurements, in r²SCAN, electronic permittivities over 5, in transition metals' compounds, were typically 16% too high (12 crystals), and static ones under 20 in those compounds were 13% off (10, mostly measured at room temperature), but no tested crystal was molecular or hydrogen-bonded."}, "notes": ["Harmonic stretches of bonds to H lie several per cent above the real ones.", "In our tests on crystals that have gaps under 1.5 eV and no Pb or Bi, the electronic permittivity was up to 40% off.", "Any group that turns in the real crystal, and would add to the static permittivity, is held here in one orientation.", "The indices and the reflectance, at normal incidence, hold well below the gap and above the vibrations, and the polarisability is by Clausius and Mossotti's relation. A single permittivity is a mean over directions, and the single index and the reflectance follow from the mean electronic permittivity. The principal indices are listed lowest first, and the birefringence is their spread.", "Tensors have x along a and y in the plane of a and b, and a Born tensor is that of the atom at its site's listed position, with a row for each direction of the field. An element's sites are numbered in the structure's order.", "The listed frequencies are harmonic, at Γ and transverse, with each degenerate set given once. Stability away from Γ wasn't calculated."], "caution": "Some of these results are doubtful; see the notes after them.", "structure": {"cell": {"a": 5.861, "b": 6.671, "c": 8.668, "alpha": 84.17, "beta": 82.53, "gamma": 70.99}, "sites": [["Fe", "1a", 0, 0, 0], ["C", "2i", 0.0681, 0.7643, 0.7222], ["C", "2i", 0.2396, 0.3575, 0.2497], ["C", "2i", 0.3174, 0.1649, 0.7449], ["O", "2i", 0.3054, 0.7701, 0.041], ["N", "2i", 0.0369, 0.353, 0.3462], ["N", "2i", 0.0559, 0.5608, 0.5139], ["N", "2i", 0.0624, 0.1729, 0.1467], ["N", "2i", 0.1742, 0.1158, 0.835], ["N", "2i", 0.2575, 0.249, 0.1295], ["H", "2i", 0.2295, 0.7998, 0.6717], ["H", "2i", 0.3614, 0.4392, 0.2735], ["H", "2i", 0.3279, 0.764, 0.1518], ["H", "2i", 0.4574, 0.7881, 0.9863], ["S", "2i", 0.4784, 0.7643, 0.3735]], "relaxed_in": "r²SCAN+rVV10", "starting_structure": "a measured one from the Crystallography Open Database"}, "values": {"static_permittivity": 6.12, "electronic_permittivity": 5.1, "ionic_permittivity": 1.02, "refractive_index": 2.26, "principal_refractive_indices": [1.854, 2.202, 2.648], "birefringence": 0.794, "reflectance_below_the_gap": 0.149, "electronic_polarisability_Å3_per_formula_unit": 43.7, "static_permittivity_tensor": [[4.73, 0.68, 0.43], [0.68, 5.48, 0.65], [0.43, 0.65, 8.14]], "electronic_permittivity_tensor": [[3.97, 0.75, 0.16], [0.75, 4.53, 0.65], [0.16, 0.65, 6.8]], "born_charges_e": [{"site": "Fe", "mean": -0.7, "tensor": [[0.65, -1.38, 0.82], [-1.62, -0.55, -0.03], [0.1, -0.4, -2.21]]}, {"site": "C1", "mean": 0.51, "tensor": [[0.33, 0.12, 0.07], [0.65, 0.62, 0.38], [0.76, 0.62, 0.58]]}, {"site": "C2", "mean": 0.61, "tensor": [[0.08, -0.17, 0.04], [-0.6, 0.39, 0.72], [-0.59, 0.22, 1.38]]}, {"site": "C3", "mean": 0.57, "tensor": [[1.43, 0.35, -1.1], [0.32, -0.05, -0.13], [-0.97, -0.14, 0.32]]}, {"site": "O", "mean": -0.96, "tensor": [[-1.26, 0.34, -0.3], [0.38, -0.5, 0.03], [0.19, 0.22, -1.11]]}, {"site": "N1", "mean": -0.91, "tensor": [[-0.1, -0.17, -0.36], [0.38, -0.7, -1.67], [0.58, -0.77, -1.94]]}, {"site": "N2", "mean": 0.53, "tensor": [[-0.17, -0.21, 0.36], [-0.77, 0.43, 1.08], [-0.35, 0.12, 1.33]]}, {"site": "N3", "mean": 0.38, "tensor": [[0.34, 0.42, 0.26], [0.86, 0.44, 0.29], [1.1, 0.63, 0.35]]}, {"site": "N4", "mean": -0.21, "tensor": [[-0.96, 0.07, 0.12], [0.04, -0.08, -0.28], [-0.03, -0.3, 0.41]]}, {"site": "N5", "mean": -1.01, "tensor": [[-0.8, -0.14, -0.09], [-0.32, -0.9, -0.72], [-0.39, -0.8, -1.33]]}, {"site": "H1", "mean": 0.26, "tensor": [[0.26, 0, -0.07], [-0.02, 0.25, -0.01], [-0.12, -0.03, 0.27]]}, {"site": "H2", "mean": 0.27, "tensor": [[0.35, 0.2, 0.07], [0.13, 0.33, 0], [-0.04, -0.04, 0.13]]}, {"site": "H3", "mean": 0.6, "tensor": [[0.55, 0.09, 0.75], [0.04, 0.29, -0.05], [0.3, -0.01, 0.97]]}, {"site": "H4", "mean": 0.72, "tensor": [[1.02, -0.06, -0.52], [-0.25, 0.32, 0.17], [-0.72, 0.13, 0.82]]}, {"site": "S", "mean": -1.0, "tensor": [[-1.39, -0.17, 0.34], [-0.05, -0.56, 0.21], [0.23, 0.35, -1.07]]}], "infrared_active_frequencies_cm-1": [80, 116, 133, 140, 147, 239, 254, 265, 270, 285, 334, 370, 414, 431, 465, 489, 501, 569, 609, 643, 699, 722, 818, 824, 827, 884, 891, 991, 1010, 1071, 1196, 1207, 1337, 1399, 1516, 1522, 1673, 2141, 3226, 3228, 3271, 3398], "permittivity_that_each_adds": [0.04, 0.1, 0.08, 0.16, 0.05, 0.02, 0.01, 0.02, 0.05, 0.02, 0.02, 0.03, 0.02, 0.0, 0.02, 0.01, 0.03, 0.05, 0.03, 0.01, 0.0, 0.0, 0.02, 0.01, 0.02, 0.0, 0.02, 0.01, 0.02, 0.03, 0.04, 0.0, 0.01, 0.0, 0.0, 0.02, 0.01, 0.01, 0.02, 0.0, 0.0, 0.02], "other_optical_frequencies_cm-1": [61, 110, 125, 135, 148, 169, 207, 239, 257, 280, 298, 303, 350, 419, 438, 469, 474, 595, 626, 688, 813, 821, 834, 881, 907, 916, 989, 1037, 1081, 1183, 1212, 1352, 1379, 1467, 1527, 1540, 1669, 2145, 3223, 3227, 3271, 3405], "highest_polar_longitudinal_frequency_cm-1": 3414}, "ground_state": {"method": "r²SCAN+rVV10", "program": "dft", "energy_above_hull_meV_per_atom": 336, "magnetic_order": "none", "kind_of_order_is_decided_in_this_method": false}, "notes_on_the_results": {"notes": ["The least direct gap is only 0.73 eV in r²SCAN+rVV10, whose gaps are usually too narrow, so the electronic permittivity and the figures that grow with it may be too large. In our tests r²SCAN's ε∞ was 7% above measurement in GaAs, but 29% in Cu₂O, whose band edge has d states.", "Of the 1.02 that the ions add to the mean permittivity, 0.16 comes from the vibration at 140 cm⁻¹ (kinetic energy 39% S, 34% N and 21% C), 0.10 from that at 116 cm⁻¹ (52% N, 25% S and 11% C) and 0.08 from that at 133 cm⁻¹ (39% N, 31% S and 18% C). The polar vibrations' mean frequency, weighted by what each adds and taken over inverse squares, is 196 cm⁻¹. That leaves out those under 116 cm⁻¹, which together add only 0.04.", "The lowest optical vibration's kinetic energy is 43% S, 26% N and 20% C, and the highest one's 94% H.", "The structure's symmetry forbids piezoelectricity.", "The remaining notes are on the crystal's structure and ground state.", "Its volume ends 8% smaller than in the measured structure from which it began. The calculation leaves out thermal and zero-point expansion.", "An atom of Fe has a shortest bond of 1.90 Å, against 2.11 in the starting structure. So it may have ended in a lower spin state than the real crystal's, and then the structure, moments and gap aren't the real one's.", "With one of its ions in another spin state, the crystal lies about as low, and the real one may be in that state.", "At its size, the gap in r²SCAN+rVV10 is typically 20 to 40% too narrow, by our tests, and can be under half the real one."]}, "run_times": {"this_property": ["r²SCAN+rVV10 finite-difference Γ-point phonons with their ground state (29 atoms, 140 k-points): 12 min on 16 vCPUs (AMD EPYC).", "r²SCAN DFPT permittivity and Born charges with their ground state (29 atoms, 140 k-points, further k-points of its own for the field's response): 20 s on 16 vCPUs (AMD EPYC).", "Together these used 3.3 vCPU-hours."]}}